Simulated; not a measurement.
{"formula": "BAs", "space_group": "P6_3mc", "property": "surface energy and band edges", "of": {"face": "(1 0 -1 0)", "termination": "BAs, with BAs at 0.97 Å beneath it as cut"}, "method": {"name": "r²SCAN on a slab, with HSE06 for the band edges that are marked so", "program": "dft", "known_error": "In our tests on ten faces, ionisation energies were on average 0.4 eV off in HSE06 and 0.8 in r²SCAN, and up to 1.1 and 1.7 too low (MgO), and seven faces' affinities 0.3 and 0.4 eV off on average, and up to 0.9 and 1.2; the surface energy is untested."}, "notes": ["The band edges are the crystal's own, and leave out the face's states in the gap.", "The cut breaks 10.7 B–As (2.07 Å) bonds per nm², for the two new faces together.", "The slab is bare and stoichiometric. A learned potential (PET-OMat) chose its cut and starting positions, from which r²SCAN relaxed it, with its middle held. A reconstruction may have been missed.", "The remaining notes are on the crystal's structure and ground state.", "The gap in r²SCAN is typically 20 to 30% too narrow, by our tests."], "caution": "The crystal's structure or ground state is in some doubt; see the notes after the results.", "structure": {"cell": {"a": 3.366, "c": 5.574}, "sites": [["B", "2b", "1/3", "2/3", 0], ["As", "2b", "1/3", "2/3", 0.3742]], "relaxed_in": "r²SCAN", "starting_structure": "a calculated one from the Alexandria database", "slab": {"atoms": 28, "thickness_A": 20.4, "surface_cell": {"a": 3.37, "b": 5.57, "gamma": 90.0}}}, "values": {"surface_energy_J_per_m2": 1.25, "ionisation_energy_eV": 4.65, "electron_affinity_eV": 3.33, "ionisation_energy_hse06_eV": 4.89, "electron_affinity_hse06_eV": 3.11, "gap_at_face_eV": 0.38, "empty_surface_states_below_conduction_bottom_eV": 0.95, "tensile_surface_stress_averaged_over_directions_N_per_m": -0.3, "outer_atoms_move_out_from_slab_middle_A": {"B": -0.38, "As": 0.06}}, "ground_state": {"method": "r²SCAN", "program": "dft", "energy_above_hull_meV_per_atom": 30, "magnetic_order": "none"}, "notes_on_the_results": {"notes": ["The remaining notes are on the crystal's structure and ground state.", "Another structure of this formula, a measured one (COD 9008833) in space group F-43m, lies 12 meV per atom below the crystal."]}, "run_times": {"this_property": ["The learned potential PET-OMat, first guess at the structure, which DFT may not use (4 atoms): 11 s on 4 vCPUs (AMD EPYC).", "The learned potential PET-OMat, screening and relaxations of candidate slabs, 4 runs (at most 128 atoms): from 19 s (1 face) to 2.9 min (12 faces) on 16 vCPUs, summing to 4.5 min.", "r²SCAN relaxation in a fixed cell (20 atoms, 15 k-points, cell with vacuum, 4 steps): 24 s on 4 vCPUs (Intel Xeon).", "r²SCAN relaxation in a fixed cell, 6 runs (cell with vacuum): from 7 s (40 atoms, 9 k-points, 4 steps) to 89 s (24 atoms, 66 k-points, 6 steps) on 16 vCPUs, summing to 3.7 min.", "r²SCAN single point, 12 runs: from 5 s (4 atoms, 180 k-points) to 81 s (4 atoms, 3,978 k-points) on 4 vCPUs (Intel Xeon), summing to 4.4 min.", "r²SCAN single point, 8 runs (cell with vacuum): from 6 s (24 atoms, 24 k-points) to 2.0 min (32 atoms, 153 k-points) on 16 vCPUs, summing to 6.9 min.", "r²SCAN single point with band energies, 2 runs (cell with vacuum): 17 s (28 atoms, 54 k-points, bands at 37 k-points) and 77 s (40 atoms, 30 k-points, bands at 28 k-points) on 16 vCPUs.", "r²SCAN single point with band energies, 2 runs (4 atoms, bands at 1 k-point): 5 s (320 k-points) and 5 s (144 k-points) on 4 vCPUs (Intel Xeon).", "HSE06 single point with band energies (4 atoms, 320 k-points, bands at 1 k-point): 12 s on 16 vCPUs (AMD EPYC).", "HSE06 single point, 3 runs (cell with vacuum): from 12 s (20 atoms, 15 k-points) to 2.5 min (24 atoms, 24 k-points) on 16 vCPUs, summing to 3.0 min.", "Together these used 5.6 vCPU-hours.", "These runs were for 4 cuts of its faces together."]}}